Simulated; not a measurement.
{"formula": "CsTl2NpCl6", "space_group": "P2_1/c", "property": "Bader charges", "method": {"name": "r²SCAN+U (U = 1 eV on Np), with Bader's analysis of the density", "program": "our DFT code", "known_error": "In our tests on over 100 crystals, our DFT code's and VASP's mean charges of an element differed by 0.01 e in the median, and by about 0.3 e at most, in perchlorates, where our DFT code's match a calculation with all the electrons."}, "notes": ["A Bader charge is not an oxidation state: in a salt it's usually smaller, and in an alloy it also counts how the atoms share the space.", "Our own script averages the atoms' charges, and gives any maximum of the density on a bond between two like atoms of a non-metal or metalloid to those atoms.", "The values leave out spin–orbit coupling.", "The remaining notes are on the crystal's structure and ground state.", "The ground state's moments on neptunium are the spins alone, without the orbital moments that spin–orbit coupling brings. The real moments on neptunium, and their order, may be quite different, or they may vanish.", "With spin–orbit coupling a gap in r²SCAN+U is usually too narrow, so it needn't be nearer the real one than the gap without.", "r²SCAN+U can choose the wrong magnetic order, or give one to a crystal that really has none."], "caution": "The crystal's structure or ground state is in some doubt; see the notes after the results.", "structure": {"cell": {"a": 7.594, "b": 8.715, "c": 12.824, "beta": 122.11}, "sites": [["Cs", "2a", 0, 0, 0], ["Tl", "4e", 0.2051, 0.0553, 0.726], ["Np", "2d", 0.5, 0, 0.5], ["Cl", "4e", 0.1581, 0.1497, 0.4722], ["Cl", "4e", 0.2323, 0.7447, 0.8857], ["Cl", "4e", 0.4344, 0.111, 0.2805]], "relaxed_in": "r²SCAN+U (U = 1 eV on Np)", "starting_structure": "a calculated one from the Alexandria database"}, "values": {"mean_charges_e": {"Cs": 0.89, "Tl": 0.76, "Np": 2.11, "Cl": -0.75}, "mean_basin_volumes_Å3": {"Cs": 40.0, "Tl": 34.0, "Np": 21.2, "Cl": 35.6}}, "ground_state": {"method": "r²SCAN+U", "program": "our DFT code", "energy_above_hull_meV_per_atom": 33, "magnetic_order": "ferromagnetic", "kind_of_order_is_decided_in_this_method": false}, "notes_on_the_results": {"notes": ["The basins leave out 5% of the cell, where the density is under 0.001 electrons per bohr³.", "The remaining notes are on the crystal's structure and ground state.", "The magnetic order is undecided, since the lowest states are too close to rank with confidence. The spins lie 7.6 Å or more apart and hardly couple, so they would be paramagnetic at all but the lowest temperatures."]}, "run_times": {"this_property": ["Our DFT code, r²SCAN+U single point with Bader charges (20 atoms, 60 k-points, spin-polarised): 82 s on 16 vCPUs (Intel Xeon)."]}}